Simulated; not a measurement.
{"material": "amorphous Si₀.₈Ti₀.₂O₂ on monolayer MoTe₂", "family": "amorphous insulators on monolayer channels", "design": {"channel": "MoTe2", "host": "Si", "guest": "Ti", "share": 0.2, "nitrogen": 0}, "what": "one cell of amorphous Si₀.₈Ti₀.₂O₂", "formula": "Ti8O80Si32", "method": "Quenched from the melt with the learned potential PET-MAD, which also gave the vibrations, and relaxed with its cell in r²SCAN (our DFT code). The gap with vibrations is from one snapshot, so its difference from the gap at rest is noisy. A gap is at Γ. It passes over one filled level for every 20 anions, and up to as many empty ones that are spread over fewer than ten atoms. The optical permittivity is from r²SCAN in VASP.", "check_against_measurements": {"summary": "This method failed its check, against 20 barriers for holes by photoemission on MoS₂ and WS₂ of one or more layers. A change of insulator was 1.31 eV off (root mean square), where 0.5 was allowed and predicting no change gives 1.28. The values were 1.0 eV off, and the worst, one each of TiO₂ and ZnO, 2.5 eV. Three changes of channel on silica were 0.95 eV off, against 0.57. Six conduction edges by internal photoemission were from 0.4 eV too low to 1.4 eV too high. These figures are from before hydrogen was tethered to the anions in the melt. The channel's gap, which the barrier for electrons subtracts, is unchecked, as are the density, the permittivity and the bonds.", "properties": {}}, "caveats": ["By our own rule, a cell is partly crystallised if its cations' strongest Bragg peak is over half a perfect crystal's. Glassy ones have 0.15 to 0.4 of it, and some lie between.", "The hybrid's gaps of these glasses can miss those of real films by about 2 eV either way. Silica's is 9.9 eV against a measured 8.9 (Afanas'ev and Stesmans, 2000)."], "quench_ps": 13.8, "partly_crystallised": false, "density_g_cm3": 2.315, "optical_permittivity_zz": 2.418, "gap_ev": {"r2scan": 4.423, "hse06": 5.768, "dielectric_dependent_pbe0": 8.302, "dielectric_dependent_pbe0_with_vibrations": 8.018}, "cations": {"Si": {"anions_around": 4.031, "median_bond_angstrom": 1.626}, "Ti": {"anions_around": 4.5, "median_bond_angstrom": 1.822}}, "largest_force_left_ev_angstrom": 0.015, "structure_from_learned_potential": {"lattice_angstrom": [[12.14, 0.0, 0.0], [0.0, 12.14, 0.0], [0.0, 0.0, 12.14]], "sites_fractional": [["O", 0.1523, 0.545, 0.0176], ["O", 0.7734, 0.602, 0.3527], ["O", 0.01, 0.5368, 0.8664], ["O", 0.7647, 0.2088, 0.9038], ["Si", 0.3444, 0.4151, 0.4776], ["O", 0.3514, 0.4806, 0.9972], ["Si", 0.3101, 0.8272, 0.9425], ["O", 0.5773, 0.1806, 0.5495], ["Si", 0.3503, 0.4379, 0.8698], ["O", 0.3702, 0.7474, 0.5655], ["O", 0.2172, 0.3804, 0.4528], ["O", 0.877, 0.8342, 0.0751], ["Si", 0.6731, 0.7107, 0.7114], ["O", 0.9087, 0.3202, 0.7926], ["Si", 0.7786, 0.9152, 0.7746], ["O", 0.5746, 0.1977, 0.813], ["Si", 0.8725, 0.2823, 0.9158], ["Si", 0.9494, 0.8659, 0.9624], ["Si", 0.0791, 0.027, 0.6914], ["Si", 0.2039, 0.1485, 0.2118], ["O", 0.2813, 0.815, 0.2137], ["O", 0.9987, 0.7209, 0.5965], ["Ti", 0.6942, 0.234, 0.4768], ["Si", 0.0585, 0.6487, 0.499], ["O", 0.1829, 0.9353, 0.358], ["Si", 0.4446, 0.1833, 0.2644], ["O", 0.1691, 0.1301, 0.9435], ["O", 0.6914, 0.1867, 0.139], ["Si", 0.0889, 0.3953, 0.4887], ["O", 0.8863, 0.2181, 0.2407], ["O", 0.5039, 0.093, 0.1829], ["Si", 0.5806, 0.1379, 0.0797], ["O", 0.8, 0.4539, 0.1947], ["O", 0.6269, 0.0612, 0.9777], ["O", 0.5195, 0.2928, 0.2489], ["O", 0.0847, 0.0013, 0.5606], ["Ti", 0.9163, 0.9085, 0.2259], ["Si", 0.5048, 0.6215, 0.8381], ["O", 0.122, 0.2215, 0.1297], ["O", 0.8517, 0.3901, 0.9922], ["O", 0.3008, 0.6079, 0.1649], ["O", 0.6312, 0.3599, 0.4235], ["Ti", 0.3506, 0.0193, 0.7295], ["Si", 0.9458, 0.6293, 0.9416], ["O", 0.7106, 0.6402, 0.1479], ["O", 0.4387, 0.7195, 0.7753], ["O", 0.0579, 0.9343, 0.7838], ["O", 0.062, 0.5191, 0.5292], ["O", 0.3795, 0.3096, 0.8553], ["O", 0.9327, 0.578, 0.0671], ["O", 0.3195, 0.2102, 0.2228], ["Si", 0.1866, 0.9055, 0.224], ["O", 0.5162, 0.6493, 0.9687], ["O", 0.8149, 0.2479, 0.5676], ["O", 0.795, 0.6781, 0.6686], ["O", 0.5813, 0.7403, 0.6172], ["O", 0.4757, 0.7335, 0.1693], ["O", 0.2846, 0.8941, 0.8277], ["O", 0.9846, 0.1225, 0.7018], ["O", 0.8171, 0.02, 0.1974], ["Ti", 0.761, 0.7345, 0.0476], ["Si", 0.1218, 0.4734, 0.9085], ["O", 0.8224, 0.7746, 0.4834], ["O", 0.2224, 0.025, 0.1737], ["Ti", 0.014, 0.2842, 0.2544], ["O", 0.1214, 0.1594, 0.3208], ["Si", 0.8948, 0.4539, 0.1013], ["O", 0.0001, 0.3933, 0.1553], ["O", 0.1837, 0.6868, 0.4764], ["O", 0.4322, 0.153, 0.3943], ["O", 0.6273, 0.6118, 0.7866], ["O", 0.4331, 0.8513, 0.9886], ["O", 0.0088, 0.7477, 0.9317], ["O", 0.982, 0.6634, 0.3897], ["O", 0.445, 0.507, 0.8088], ["O", 0.6375, 0.8133, 0.0366], ["Si", 0.3586, 0.7089, 0.2306], ["Si", 0.873, 0.7675, 0.606], ["Si", 0.5433, 0.3969, 0.3287], ["Si", 0.8551, 0.705, 0.3755], ["O", 0.4966, 0.2202, 0.0127], ["O", 0.8426, 0.7908, 0.2759], ["O", 0.0613, 0.873, 0.1949], ["Si", 0.4591, 0.783, 0.6578], ["Ti", 0.9344, 0.2542, 0.6601], ["O", 0.4475, 0.9125, 0.6791], ["Si", 0.0928, 0.2238, 0.9931], ["O", 0.0272, 0.9674, 0.9886], ["Si", 0.7754, 0.141, 0.2325], ["O", 0.368, 0.6774, 0.3595], ["O", 0.1101, 0.346, 0.9446], ["O", 0.4216, 0.4321, 0.3701], ["Si", 0.4597, 0.2071, 0.8832], ["Ti", 0.084, 0.0258, 0.4144], ["O", 0.2151, 0.8893, 0.0112], ["Si", 0.673, 0.1222, 0.865], ["O", 0.3977, 0.0937, 0.85], ["O", 0.7208, 0.1499, 0.355], ["O", 0.2265, 0.4698, 0.8237], ["O", 0.3378, 0.5378, 0.5308], ["O", 0.8506, 0.9029, 0.8832], ["O", 0.9623, 0.2042, 0.9782], ["O", 0.4006, 0.3145, 0.5452], ["Si", 0.5146, 0.7618, 0.0435], ["O", 0.5984, 0.4993, 0.2653], ["O", 0.2934, 0.6936, 0.9576], ["O", 0.9592, 0.9797, 0.3589], ["Si", 0.3155, 0.6615, 0.4821], ["O", 0.8545, 0.8863, 0.6661], ["Si", 0.7193, 0.5483, 0.243], ["Si", 0.4449, 0.1875, 0.5256], ["O", 0.6817, 0.8245, 0.7817], ["O", 0.8156, 0.6645, 0.9238], ["O", 0.3796, 0.1086, 0.6079], ["Ti", 0.1535, 0.9823, 0.9015], ["O", 0.2011, 0.0649, 0.7343], ["O", 0.0508, 0.3145, 0.5874], ["O", 0.7232, 0.0369, 0.7755], ["O", 0.0173, 0.3616, 0.3805], ["Si", 0.2774, 0.5859, 0.0366]]}, "structure_after_r2scan": {"lattice_angstrom": [[12.123, 0.518, -0.103], [0.518, 12.482, -0.266], [-0.103, -0.266, 12.173]], "sites_fractional": [["O", 0.1735, 0.5126, 0.042], ["O", 0.7547, 0.6104, 0.3414], ["O", 0.0196, 0.5138, 0.896], ["O", 0.7744, 0.2092, 0.9166], ["Si", 0.3459, 0.4343, 0.4846], ["O", 0.3808, 0.4784, 0.9984], ["Si", 0.2859, 0.8052, 0.9706], ["O", 0.6067, 0.2176, 0.5653], ["Si", 0.3712, 0.4436, 0.8687], ["O", 0.3312, 0.7622, 0.5743], ["O", 0.2247, 0.3899, 0.4639], ["O", 0.854, 0.8477, 0.0577], ["Si", 0.6512, 0.7293, 0.6958], ["O", 0.9111, 0.3136, 0.8017], ["Si", 0.7857, 0.898, 0.7681], ["O", 0.5909, 0.1694, 0.823], ["Si", 0.8786, 0.2795, 0.9231], ["Si", 0.9407, 0.8342, 0.9567], ["Si", 0.0954, 0.0503, 0.6609], ["Si", 0.2148, 0.1282, 0.2192], ["O", 0.2657, 0.7871, 0.206], ["O", 0.9722, 0.7233, 0.5694], ["Ti", 0.7096, 0.2629, 0.4786], ["Si", 0.0414, 0.6539, 0.4729], ["O", 0.1716, 0.9183, 0.3302], ["Si", 0.453, 0.1926, 0.2738], ["O", 0.1703, 0.1023, 0.9428], ["O", 0.6941, 0.2064, 0.1551], ["Si", 0.0935, 0.4041, 0.4917], ["O", 0.8976, 0.2101, 0.2448], ["O", 0.5215, 0.1043, 0.192], ["Si", 0.593, 0.1483, 0.0921], ["O", 0.8003, 0.4454, 0.2059], ["O", 0.6541, 0.0651, 0.0003], ["O", 0.5004, 0.3054, 0.2442], ["O", 0.1009, 0.9909, 0.5405], ["Ti", 0.9029, 0.9061, 0.2164], ["Si", 0.4987, 0.6331, 0.8293], ["O", 0.1368, 0.204, 0.1332], ["O", 0.8548, 0.3864, 0.0022], ["O", 0.3206, 0.5846, 0.1822], ["O", 0.6282, 0.3711, 0.4132], ["Ti", 0.3589, 0.0655, 0.7119], ["Si", 0.9507, 0.6089, 0.9716], ["O", 0.6978, 0.6203, 0.1358], ["O", 0.4193, 0.7303, 0.777], ["O", 0.0717, 0.9764, 0.7604], ["O", 0.0509, 0.5291, 0.5009], ["O", 0.423, 0.3228, 0.8445], ["O", 0.9384, 0.5601, 0.0938], ["O", 0.3214, 0.1919, 0.2474], ["Si", 0.1827, 0.8937, 0.1854], ["O", 0.5165, 0.6521, 0.9609], ["O", 0.8288, 0.2974, 0.5623], ["O", 0.7643, 0.6945, 0.6297], ["O", 0.5462, 0.7644, 0.616], ["O", 0.4734, 0.7191, 0.1764], ["O", 0.243, 0.8572, 0.8559], ["O", 0.9969, 0.1468, 0.6525], ["O", 0.8122, 0.0278, 0.1976], ["Ti", 0.7566, 0.7321, 0.0744], ["Si", 0.1389, 0.4499, 0.9284], ["O", 0.8005, 0.7892, 0.4486], ["O", 0.2433, 0.0089, 0.1767], ["Ti", 0.0235, 0.2695, 0.2612], ["O", 0.1211, 0.1371, 0.3177], ["Si", 0.8976, 0.442, 0.1161], ["O", 0.0057, 0.3748, 0.1647], ["O", 0.1646, 0.6907, 0.458], ["O", 0.4664, 0.1786, 0.405], ["O", 0.6173, 0.6318, 0.7685], ["O", 0.409, 0.836, 0.0073], ["O", 0.0151, 0.7188, 0.9688], ["O", 0.9655, 0.6675, 0.3613], ["O", 0.4416, 0.5225, 0.8017], ["O", 0.6242, 0.8054, 0.0538], ["Si", 0.3591, 0.6962, 0.2384], ["Si", 0.8447, 0.775, 0.5737], ["Si", 0.5337, 0.4067, 0.3221], ["Si", 0.8348, 0.7078, 0.3462], ["O", 0.5044, 0.2207, 0.017], ["O", 0.8223, 0.7752, 0.234], ["O", 0.0445, 0.8925, 0.1741], ["Si", 0.4221, 0.7965, 0.6644], ["Ti", 0.9456, 0.2843, 0.6573], ["O", 0.4015, 0.9243, 0.6903], ["Si", 0.1077, 0.2091, 0.9973], ["O", 0.0055, 0.9408, 0.9605], ["Si", 0.7828, 0.1504, 0.2412], ["O", 0.366, 0.6852, 0.3706], ["O", 0.1365, 0.3226, 0.9507], ["O", 0.4165, 0.449, 0.3757], ["Si", 0.476, 0.2086, 0.8852], ["Ti", 0.0751, 0.0051, 0.3955], ["O", 0.1937, 0.876, 0.0439], ["Si", 0.6976, 0.1132, 0.8869], ["O", 0.3922, 0.1187, 0.8494], ["O", 0.7385, 0.1637, 0.3664], ["O", 0.2376, 0.4563, 0.8394], ["O", 0.3265, 0.5561, 0.5362], ["O", 0.8784, 0.8319, 0.8391], ["O", 0.9764, 0.2041, 0.9819], ["O", 0.417, 0.3428, 0.5536], ["Si", 0.5065, 0.7519, 0.0528], ["O", 0.5874, 0.4981, 0.2562], ["O", 0.2817, 0.6763, 0.9853], ["O", 0.9449, 0.9528, 0.3563], ["Si", 0.2972, 0.6737, 0.483], ["O", 0.8302, 0.8893, 0.6421], ["Si", 0.7066, 0.5421, 0.2368], ["Si", 0.4758, 0.2211, 0.5337], ["O", 0.6733, 0.8361, 0.7725], ["O", 0.8211, 0.6552, 0.9525], ["O", 0.4212, 0.1398, 0.6104], ["Ti", 0.1336, 0.9648, 0.8987], ["O", 0.2139, 0.0982, 0.6875], ["O", 0.0598, 0.353, 0.6052], ["O", 0.7621, 0.0211, 0.8109], ["O", 0.031, 0.3427, 0.3905], ["Si", 0.2901, 0.5664, 0.0543]]}, "run_times": ["r²SCAN and HSE06 on the channel in our DFT code, 2 runs (3 to 12 atoms): 17 to 235 s each on 16 vCPUs (AMD EPYC, Intel Xeon).", "melt, quench and vibrations of the glass with PET-MAD, 6 runs (120 atoms): 1,881 to 2,859 s each on 4 vCPUs (AMD EPYC).", "r²SCAN relaxation of the glass in our DFT code, 6 runs (120 atoms): 203 to 392 s each on 16 vCPUs (AMD EPYC).", "levels of the glass in our DFT code, once with HSE06 and twice with dielectric-dependent PBE0, 6 runs (120 atoms): 291 to 526 s each on 16 vCPUs (AMD EPYC, Intel Xeon).", "melt and quench of the film with PET-MAD, 16 runs (162 atoms): 2,437 to 8,293 s each on 4 vCPUs (AMD EPYC).", "relaxation of the sheet on the film with PET-MAD and D3, 16 runs (198 atoms): 532 to 1,060 s each on 4 vCPUs (AMD EPYC).", "r²SCAN+rVV10 relaxation of the stack in our DFT code, 16 runs (198 atoms): 106 to 205 s each on 16 vCPUs (AMD EPYC, Intel Xeon)."]}